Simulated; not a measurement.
{"formula": "BaSrW2O8", "space_group": "I-4m2", "property": "effective masses", "method": {"name": "r²SCAN without spin–orbit coupling or phonons, as the bare bands' conductivity masses, averaged over each edge's carriers at 300 K", "program": "The DFT code and BoltzTraP2 26.3.1", "known_error": "We have no test on bands as narrow as its holes', whose masses depend strongly on the functional, and whose real carriers often hop as small polarons, while in our tests the electrons' masses of 12 semiconductors were 8% off HSE06's."}, "notes": ["A carrier's mass is the harmonic mean over directions.", "The distance to the next band is the least at one k-point, among the states within 0.1 eV of the edge.", "Coordinates of k are in the reciprocal axes of the conventional cell.", "The remaining notes are on the crystal's structure and ground state.", "In a wide-gap oxide of Ti, V, Nb, Ta, Mo or W, the gap in r²SCAN is typically 0 to 15% below the measured edge of absorption, by our tests."], "structure": {"cell": {"a": 7.871, "c": 7.028}, "sites": [["Ba", "2a", 0, 0, 0], ["Sr", "2c", 0, 0.5, 0.25], ["W", "2b", 0, 0, 0.5], ["W", "2d", 0, 0.5, 0.75], ["O", "8i", 0.181, 0, 0.6524], ["O", "8i", 0.3242, 0, 0.0914]], "relaxed_in": "r²SCAN", "starting_structure": "a calculated one from the Alexandria database"}, "values": {"electron_mass_mₑ": 1.1, "electron_masses_by_direction_mₑ": {"in the ab plane": 1.2, "along c": 1.1}, "electron_density_of_states_mass_mₑ": 1.1, "effective_density_of_conduction_states_at_300_K_per_cm3": 2.9e+19, "conduction_bottom_at": "Γ", "distance_to_the_next_conduction_band_eV": 0.46, "hole_mass_mₑ": 3.8, "hole_masses_by_direction_mₑ": {"in the ab plane": 3.4, "along c": 4.9}, "hole_density_of_states_mass_mₑ": 14, "effective_density_of_valence_states_at_300_K_per_cm3": 1.3e+21, "valence_top_at": "zone-boundary point k = (0.5, 0, 0.5)", "distance_to_the_next_valence_band_eV": 0.0}, "ground_state": {"method": "r²SCAN", "program": "dft", "energy_above_hull_meV_per_atom": 58, "magnetic_order": "none"}, "run_times": {"this_property": ["r²SCAN single point with band energies, 2 runs (12 atoms, 45 k-points): 8 s (bands at 1 k-point) and 15 s (bands at 36 k-points) on 4 vCPUs (AMD EPYC).", "r²SCAN single point with band energies, 4 runs (12 atoms, 45 k-points): from 16 s (bands at 195 k-points) to 24 s (bands at 320 k-points) on 16 vCPUs (AMD EPYC), summing to 80 s.", "BoltzTraP2, band interpolation and Boltzmann transport (12 atoms, 9 bands, 447 irreducible k-points): 9 s on 4 vCPUs (AMD EPYC).", "Together these used 23 vCPU-minutes."]}}